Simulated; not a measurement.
{"material": "amorphous SiO₂/largely crystalline HfO₂ with an oxide layer of 50% Bi and 50% Ca", "family": "dipole layers between amorphous silica and largely crystalline hafnia", "design": {"dopant": "Ca", "codopant": "Bi", "share": 50}, "added_cations_1e14_per_cm2": {"Bi": 3.63, "Ca": 3.63}, "method": "Learned potentials made this structure. NEP89 quenched the two films, and PET-MAD relaxed them, and then, with every mass set to 25 u, melted the middle of the stack at 5000 K, held it at 3200 K for 4.5 ps, cooled it to 1400 K in 9 ps and then to 100 K, and relaxed it. r²SCAN at 500 eV (PAW, Γ point, dipole correction) then relaxed it for up to 12 steps, towards 0.12 eV/Å. Atoms tagged 0 stayed where the potentials put them, and those tagged 2 moved as one body. The undoped stacks' and crystalline oxides' values were calculated beforehand in the DFT code, with the same PAW files. A threshold shift is the vacuum step of a blank, which is the same stack with a layer of HfO₂, less this stack's.", "check_against_measurements": "This method missed its check: for six elements, differences between mean shifts were 0.32 V off, where 0.25 was allowed and predicting no change gives 0.44. That supports a large change's direction, and not its size. The other quantities are unchecked. No measured shift was compared for Bi. No measured shift was compared for Ca.", "limits": "There is no silicon channel, gate metal or fixed charge, and the layer was put at the interface by hand. The potentials have no explicit long-range electrostatics. PET-MAD's energies favour large dipoles more than r²SCAN's do, so it probably exaggerates differences between layers. The slab's free faces can set its gap. The melt's height is fixed by an assumed volume for each oxide, which the added thickness mostly repeats.", "note": "This is one small glass. Its step scatters from glass to glass by 0.6 to 1.2 V, depending on the layer, so only the mean of many is a prediction. A state's shares are as the DFT code divides it among the atoms, and another division would give other shares.", "zero_of_the_shifts": "The blank only adds HfO₂ to HfO₂, which should shift nothing, yet its vacuum step lies 0.26 ± 0.05 V from that of the stack with no layer, for an unknown cause. So the zero of these shifts is unsure by about that much, and those from the blank were mostly more negative than the measured ones.", "threshold_shift_of_all_cells_V": {"mean": -0.897, "standard_error": 0.081, "cells": 127, "mean_from_the_stack_with_no_layer": -0.626}, "r2SCAN": {"vacuum_step_hafnia_less_silica_eV": -0.142, "slab_gap_eV": 3.016, "highest_filled_state_shares": {"O": 0.78, "Si": 0.01, "Hf": 0.02, "Ca": 0.01, "Bi": 0.19}, "lowest_empty_state_shares": {"O": 0.44, "Si": 0.03, "Hf": 0.0, "Ca": 0.01, "Bi": 0.52}, "threshold_shift_V": -1.285, "largest_force_left_eV_per_angstrom": 0.069, "dopants": {"Bi": {"effective_coordination_number": 3.37, "oxygen_bond_angstrom": 2.168, "share_of_its_oxygens_on_Si": 0.5, "share_of_its_oxygens_on_Hf": 0.42}, "Ca": {"effective_coordination_number": 4.56, "oxygen_bond_angstrom": 2.326, "share_of_its_oxygens_on_Si": 0.5, "share_of_its_oxygens_on_Hf": 0.5}}, "Si_O_Si_bridges": 43, "oxygens_on_one_Si": 10, "O_O_bonds": 0}, "structure_from_the_learned_potentials": {"cell_angstrom": [10.5, 10.5, 29.0], "elements": "O Si Si Si O O O Si O O O Si Si O Si O Si Si Si O Si O O Si O O O Si Si O O O O O Si O O Si O O Si O O O O Si O O Si O O O O Si O Si O O O Si Si O O Si O O O O O O O O O O O O O O O Hf O O O Hf O O O Hf O O Hf O Hf O O O O Hf O O O Hf O O Hf O O Hf Hf Hf O O O Hf O Hf O O O O O Hf Hf Hf Hf O O O Hf Hf O O Hf O O O Hf Hf Hf O Hf O O O O Ca O O O O O O O Bi Ca Bi O Bi O Ca Ca Bi", "tags": "001111000001101110010001101001100011101001111100110101001111100011011110122121111112121212212111211222211221211221212212121221111222122211212221111111111111111111", "positions_angstrom": [[3.377, 3.662, 5.83], [4.443, 4.417, 6.814], [7.211, 6.667, 8.923], [5.507, 0.292, 15.036], [5.421, 5.981, 12.311], [0.27, 5.726, 11.392], [4.053, 10.207, 8.279], [3.452, 9.07, 7.276], [10.32, 10.194, 5.644], [0.429, 7.787, 6.927], [9.6, 4.135, 7.142], [0.407, 9.189, 13.429], [3.954, 0.43, 9.734], [0.727, 4.237, 5.186], [3.55, 1.831, 13.598], [3.399, 1.95, 9.612], [0.365, 7.316, 11.238], [1.226, 7.245, 8.275], [0.24, 4.218, 8.26], [4.8, 7.129, 14.645], [5.361, 7.169, 6.758], [0.87, 9.965, 8.099], [9.397, 2.346, 5.153], [7.706, 9.308, 13.185], [2.809, 10.188, 10.653], [4.699, 8.564, 6.372], [2.945, 2.825, 14.698], [9.644, 3.925, 5.555], [10.428, 0.563, 8.774], [9.444, 8.077, 11.326], [9.157, 10.307, 9.513], [4.219, 6.012, 6.691], [7.773, 5.666, 7.786], [6.551, 6.678, 5.766], [1.671, 0.646, 11.346], [4.994, 2.382, 13.051], [10.281, 3.779, 9.721], [0.819, 9.331, 6.598], [7.178, 3.887, 11.947], [2.749, 7.837, 8.114], [1.814, 3.294, 6.033], [8.082, 7.98, 9.272], [2.524, 1.626, 12.334], [0.653, 10.397, 12.372], [4.031, 0.334, 14.242], [6.002, 6.587, 13.708], [6.019, 4.172, 6.421], [0.948, 5.666, 8.372], [8.582, 9.049, 10.361], [5.396, 0.541, 10.436], [9.992, 1.498, 7.52], [7.002, 7.91, 13.518], [1.41, 1.772, 5.622], [3.609, 3.53, 9.797], [2.364, 9.515, 6.148], [7.235, 5.285, 6.276], [1.003, 7.851, 12.645], [2.27, 4.137, 10.515], [0.899, 7.766, 9.79], [0.694, 4.151, 11.054], [6.087, 4.889, 11.3], [4.112, 3.984, 8.339], [5.928, 7.349, 8.286], [10.37, 1.303, 5.939], [6.88, 5.788, 10.214], [0.744, 1.182, 10.072], [1.483, 3.366, 7.631], [7.633, 9.672, 11.575], [5.691, 1.609, 15.899], [0.19, 3.382, 12.329], [4.914, 3.92, 10.709], [8.346, 4.826, 5.16], [8.812, 0.307, 16.353], [3.455, 5.292, 22.03], [10.454, 0.041, 22.027], [8.78, 1.409, 20.087], [6.954, 7.819, 21.839], [5.181, 1.374, 20.116], [7.046, 4.116, 17.926], [3.448, 8.022, 19.696], [5.16, 6.691, 20.217], [1.688, 1.408, 20.168], [3.444, 1.312, 18.211], [10.455, 3.818, 23.415], [4.964, 4.978, 16.382], [8.703, 2.524, 23.787], [5.252, 3.897, 19.869], [1.704, 1.155, 22.309], [0.045, 9.439, 18.104], [5.203, 7.777, 23.795], [3.455, 3.817, 23.412], [5.345, 9.603, 16.12], [5.206, 1.154, 22.309], [0.076, 6.77, 18.336], [1.77, 6.659, 20.177], [3.184, 9.323, 17.914], [3.453, 2.566, 21.826], [8.675, 0.104, 18.391], [6.943, 1.339, 18.276], [1.708, 4.964, 23.846], [3.454, 0.039, 22.023], [8.704, 6.41, 22.326], [1.704, 2.524, 23.78], [6.739, 6.647, 18.259], [1.719, 5.391, 18.471], [8.705, 10.221, 23.843], [10.455, 5.294, 22.034], [6.938, 8.037, 19.722], [10.453, 9.074, 23.422], [1.724, 0.112, 18.608], [3.35, 4.133, 18.206], [5.204, 2.523, 23.781], [10.447, 2.57, 21.828], [8.763, 5.53, 18.311], [5.205, 4.963, 23.845], [10.457, 8.122, 19.787], [10.445, 7.821, 21.84], [8.702, 7.778, 23.801], [1.729, 9.22, 20.061], [6.953, 2.567, 21.827], [7.084, 9.302, 18.053], [8.704, 1.157, 22.312], [6.993, 2.781, 19.694], [5.206, 6.406, 22.323], [6.956, 3.816, 23.414], [8.717, 9.197, 19.942], [5.159, 9.219, 19.701], [10.44, 4.284, 18.092], [5.227, 0.166, 18.292], [3.454, 9.072, 23.418], [6.956, 5.292, 22.031], [1.706, 10.22, 23.84], [10.411, 2.894, 19.668], [5.203, 10.219, 23.841], [1.702, 7.778, 23.793], [8.706, 4.965, 23.847], [5.097, 5.339, 18.455], [3.44, 2.754, 19.693], [6.954, 9.072, 23.421], [1.652, 3.919, 19.972], [1.704, 6.407, 22.323], [6.955, 0.039, 22.027], [3.452, 7.817, 21.838], [8.672, 6.684, 20.086], [8.716, 6.463, 16.533], [6.862, 7.72, 16.296], [3.522, 6.673, 18.227], [6.747, 10.478, 13.895], [1.817, 5.918, 16.311], [8.661, 3.952, 19.877], [9.25, 9.256, 13.737], [1.135, 9.172, 14.857], [0.088, 1.539, 18.051], [6.706, 3.598, 15.806], [8.991, 4.451, 13.339], [6.513, 1.689, 11.816], [8.918, 3.11, 15.176], [3.28, 5.035, 15.066], [7.016, 5.517, 14.352], [3.331, 8.659, 15.646], [0.058, 7.645, 16.322], [10.24, 1.633, 15.772]]}, "structure_after_r2SCAN": {"cell_angstrom": [10.5, 10.5, 29.0], "elements": "O Si Si Si O O O Si O O O Si Si O Si O Si Si Si O Si O O Si O O O Si Si O O O O O Si O O Si O O Si O O O O Si O O Si O O O O Si O Si O O O Si Si O O Si O O O O O O O O O O O O O O O Hf O O O Hf O O O Hf O O Hf O Hf O O O O Hf O O O Hf O O Hf O O Hf Hf Hf O O O Hf O Hf O O O O O Hf Hf Hf Hf O O O Hf Hf O O Hf O O O Hf Hf Hf O Hf O O O O Ca O O O O O O O Bi Ca Bi O Bi O Ca Ca Bi", "tags": "001111000001101110010001101001100011101001111100110101001111100011011110122121111112121212212111211222211221211221212212121221111222122211212221111111111111111111", "positions_angstrom": [[3.377, 3.662, 5.83], [4.443, 4.417, 6.814], [7.215, 6.663, 8.914], [5.579, 0.105, 14.906], [5.377, 5.828, 12.198], [0.318, 5.668, 11.331], [4.053, 10.207, 8.279], [3.452, 9.07, 7.276], [10.32, 10.194, 5.644], [0.429, 7.787, 6.927], [9.6, 4.135, 7.142], [0.39, 9.105, 13.376], [3.926, 0.36, 9.756], [0.727, 4.237, 5.186], [3.574, 1.647, 13.562], [3.425, 1.893, 9.603], [0.35, 7.251, 11.193], [1.226, 7.245, 8.275], [0.24, 4.218, 8.26], [4.781, 6.941, 14.495], [5.361, 7.169, 6.758], [0.87, 9.965, 8.099], [9.397, 2.346, 5.153], [7.716, 9.226, 13.069], [2.74, 10.103, 10.598], [4.699, 8.564, 6.372], [2.955, 2.568, 14.711], [9.644, 3.925, 5.555], [10.428, 0.563, 8.774], [9.399, 7.952, 11.252], [9.175, 10.277, 9.475], [4.219, 6.012, 6.691], [7.773, 5.666, 7.786], [6.551, 6.678, 5.766], [1.632, 0.566, 11.322], [4.984, 2.292, 13.02], [10.323, 3.736, 9.716], [0.819, 9.331, 6.598], [7.269, 3.828, 11.915], [2.749, 7.837, 8.114], [1.814, 3.294, 6.033], [8.107, 7.976, 9.175], [2.528, 1.486, 12.316], [0.576, 10.315, 12.305], [4.105, 0.142, 14.109], [5.994, 6.501, 13.543], [6.019, 4.172, 6.421], [0.948, 5.666, 8.372], [8.614, 9.003, 10.297], [5.337, 0.391, 10.507], [9.992, 1.498, 7.52], [6.877, 7.891, 13.292], [1.41, 1.772, 5.622], [3.661, 3.463, 9.789], [2.364, 9.515, 6.148], [7.235, 5.285, 6.276], [0.991, 7.784, 12.585], [2.345, 4.092, 10.52], [0.886, 7.774, 9.772], [0.758, 4.095, 11.041], [6.17, 4.786, 11.24], [4.112, 3.984, 8.339], [5.928, 7.349, 8.286], [10.37, 1.303, 5.939], [6.931, 5.764, 10.196], [0.738, 1.177, 10.068], [1.483, 3.366, 7.631], [7.685, 9.661, 11.483], [5.725, 1.378, 15.841], [0.294, 3.345, 12.335], [5.043, 3.755, 10.634], [8.346, 4.826, 5.16], [8.97, 0.168, 16.104], [3.627, 4.932, 21.73], [10.625, -0.318, 21.727], [8.966, 1.064, 19.79], [7.125, 7.46, 21.539], [5.337, 1.031, 19.834], [7.183, 3.722, 17.556], [3.61, 7.671, 19.405], [5.333, 6.332, 19.901], [1.86, 1.065, 19.885], [3.606, 0.947, 17.944], [10.626, 3.458, 23.115], [5.09, 4.68, 16.082], [8.874, 2.165, 23.487], [5.429, 3.547, 19.561], [1.876, 0.795, 22.009], [0.191, 9.077, 17.816], [5.375, 7.417, 23.495], [3.627, 3.457, 23.112], [5.489, 9.35, 15.902], [5.378, 0.794, 22.009], [0.232, 6.395, 18.061], [1.942, 6.307, 19.877], [3.323, 8.961, 17.648], [3.624, 2.206, 21.526], [8.842, -0.245, 18.103], [7.102, 0.95, 18.041], [1.88, 4.605, 23.546], [3.626, -0.321, 21.724], [8.876, 6.05, 22.026], [1.875, 2.164, 23.48], [6.938, 6.258, 17.95], [1.884, 5.031, 18.192], [8.876, 9.861, 23.543], [10.627, 4.934, 21.734], [7.126, 7.67, 19.419], [10.625, 8.714, 23.122], [1.876, -0.245, 18.339], [3.517, 3.781, 17.919], [5.376, 2.164, 23.481], [10.618, 2.21, 21.528], [8.948, 5.163, 17.987], [5.376, 4.604, 23.545], [10.61, 7.768, 19.504], [10.617, 7.461, 21.54], [8.873, 7.418, 23.501], [1.882, 8.87, 19.785], [7.125, 2.208, 21.527], [7.314, 8.91, 17.735], [8.875, 0.798, 22.012], [7.153, 2.424, 19.407], [5.378, 6.046, 22.023], [7.127, 3.457, 23.114], [8.882, 8.845, 19.68], [5.344, 8.85, 19.386], [10.618, 3.899, 17.766], [5.386, -0.167, 18.033], [3.626, 8.713, 23.118], [7.128, 4.933, 21.731], [1.877, 9.86, 23.54], [10.582, 2.54, 19.39], [5.375, 9.86, 23.541], [1.873, 7.418, 23.493], [8.878, 4.606, 23.547], [5.246, 5.002, 18.171], [3.604, 2.4, 19.404], [7.126, 8.712, 23.121], [1.813, 3.577, 19.685], [1.876, 6.047, 22.023], [7.127, -0.32, 21.727], [3.624, 7.458, 21.538], [8.842, 6.32, 19.776], [8.949, 6.1, 16.193], [7.067, 7.346, 16.021], [3.674, 6.32, 17.931], [6.812, 10.447, 13.752], [1.926, 5.583, 16.032], [8.813, 3.608, 19.532], [9.235, 9.073, 13.656], [1.173, 9.092, 14.765], [0.304, 1.193, 17.798], [6.763, 3.294, 15.501], [9.083, 4.444, 13.38], [6.505, 1.633, 11.756], [9.018, 2.989, 15.072], [3.389, 4.764, 14.797], [7.106, 5.552, 14.194], [3.427, 8.47, 15.419], [0.253, 7.324, 16.089], [10.4, 1.526, 15.59]]}, "run_times": ["melt and quench of 2 cells with the learned potential PET-MAD, 64 runs (162 atoms): 3,067 to 6,773 s each on 4 vCPUs (AMD EPYC, Intel Xeon).", "r²SCAN relaxation, 128 runs (162 atoms): 112 to 903 s each on 16 vCPUs (AMD EPYC, Intel Xeon).", "HSE06 single point, 4 runs (162 atoms): 463 to 796 s each on 16 vCPUs (AMD EPYC)."]}